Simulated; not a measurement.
{"material": "amorphous SiO₂/largely crystalline HfO₂ with an oxide layer of Zr", "family": "dipole layers between amorphous silica and largely crystalline hafnia", "design": {"dopant": "Zr", "codopant": null, "share": 50}, "added_cations_1e14_per_cm2": {"Zr": 7.26}, "method": "Learned potentials made this structure. NEP89 quenched the two films, and PET-MAD relaxed them, and then, with every mass set to 25 u, melted the middle of the stack at 5000 K, held it at 3200 K for 4.5 ps, cooled it to 1400 K in 9 ps and then to 100 K, and relaxed it. r²SCAN at 500 eV (PAW, Γ point, dipole correction) then relaxed it for up to 12 steps, towards 0.12 eV/Å. Atoms tagged 0 stayed where the potentials put them, and those tagged 2 moved as one body. The undoped stacks' and crystalline oxides' values were calculated beforehand in the DFT code, with the same PAW files. A threshold shift is the vacuum step of a blank, which is the same stack with a layer of HfO₂, less this stack's.", "check_against_measurements": "This method missed its check: for six elements, differences between mean shifts were 0.32 V off, where 0.25 was allowed and predicting no change gives 0.44. That supports a large change's direction, and not its size. The other quantities are unchecked. No measured shift was compared for Zr.", "limits": "There is no silicon channel, gate metal or fixed charge, and the layer was put at the interface by hand. The potentials have no explicit long-range electrostatics. PET-MAD's energies favour large dipoles more than r²SCAN's do, so it probably exaggerates differences between layers. The slab's free faces can set its gap. The melt's height is fixed by an assumed volume for each oxide, which the added thickness mostly repeats.", "note": "This is one small glass. Its step scatters from glass to glass by 0.6 to 1.2 V, depending on the layer, so only the mean of many is a prediction. A state's shares are as the DFT code divides it among the atoms, and another division would give other shares.", "zero_of_the_shifts": "The blank only adds HfO₂ to HfO₂, which should shift nothing, yet its vacuum step lies 0.26 ± 0.05 V from that of the stack with no layer, for an unknown cause. So the zero of these shifts is unsure by about that much, and those from the blank were mostly more negative than the measured ones. This layer's mean shift is negative from the blank and positive from the stack with no layer, so the calculation doesn't show which way it moves a threshold.", "threshold_shift_of_all_cells_V": {"mean": -0.075, "standard_error": 0.065, "cells": 125, "mean_from_the_stack_with_no_layer": 0.199}, "r2SCAN": {"vacuum_step_hafnia_less_silica_eV": -1.917, "slab_gap_eV": 4.386, "highest_filled_state_shares": {"O": 0.95, "Si": 0.03, "Hf": 0.01, "Zr": 0.02}, "lowest_empty_state_shares": {"O": 0.36, "Si": 0.0, "Hf": 0.17, "Zr": 0.47}, "threshold_shift_V": 0.489, "largest_force_left_eV_per_angstrom": 0.112, "dopants": {"Zr": {"effective_coordination_number": 5.58, "oxygen_bond_angstrom": 2.095, "share_of_its_oxygens_on_Si": 0.28, "share_of_its_oxygens_on_Hf": 0.66}}, "Si_O_Si_bridges": 43, "oxygens_on_one_Si": 10, "O_O_bonds": 0}, "structure_from_the_learned_potentials": {"cell_angstrom": [10.5, 10.5, 29.0], "elements": "O Si Si Si O O O Si O O O Si Si O Si O Si Si Si O Si O O Si O O O Si Si O O O O O Si O O Si O O Si O O O O Si O O Si O O O O Si O Si O O O Si Si O O Si O O O O O O O O O O O O O O O Hf O O O Hf O O O Hf O O Hf O Hf O O O O Hf O O O Hf O O Hf O O Hf Hf Hf O O O Hf O Hf O O O O O Hf Hf Hf Hf O O O Hf Hf O O Hf O O O Hf Hf Hf O Hf O O O O O O Zr O O O O O O Zr Zr O Zr O Zr Zr O O Zr O Zr O O", "tags": "001111000001101110010001101001100011101001111100110101001111100011011110122121111112121212212111211222211221211221212212121221111222122211212221111111111111111111111111", "positions_angstrom": [[3.377, 3.662, 5.816], [4.443, 4.417, 6.799], [7.083, 6.429, 8.993], [1.451, 9.704, 13.778], [7.776, 6.664, 12.319], [2.284, 6.834, 11.792], [4.053, 10.207, 8.264], [3.452, 9.07, 7.261], [10.32, 10.194, 5.629], [0.429, 7.787, 6.912], [9.6, 4.135, 7.127], [3.967, 10.187, 12.472], [4.798, 0.205, 9.618], [0.727, 4.237, 5.172], [6.824, 0.714, 13.194], [6.342, 10.184, 9.82], [1.009, 7.73, 11.367], [1.226, 7.245, 8.261], [0.24, 4.218, 8.246], [4.827, 6.511, 11.457], [5.361, 7.169, 6.744], [0.87, 9.965, 8.084], [9.397, 2.346, 5.138], [8.558, 7.536, 11.243], [0.69, 1.236, 10.018], [4.699, 8.564, 6.357], [10.24, 1.358, 18.167], [9.644, 3.925, 5.54], [10.428, 0.563, 8.759], [1.102, 9.044, 12.316], [8.962, 0.142, 9.41], [4.219, 6.012, 6.677], [7.773, 5.666, 7.771], [6.551, 6.678, 5.752], [0.996, 2.725, 10.603], [4.831, 1.803, 9.487], [10.457, 3.694, 9.749], [0.819, 9.331, 6.584], [3.125, 4.099, 17.775], [2.749, 7.837, 8.099], [1.814, 3.294, 6.018], [8.256, 7.29, 9.675], [3.86, 6.343, 13.944], [0.229, 0.09, 14.354], [6.15, 4.722, 12.868], [3.732, 7.072, 12.487], [6.019, 4.172, 6.407], [0.948, 5.666, 8.357], [7.814, 10.383, 10.54], [7.599, 0.955, 11.761], [9.992, 1.498, 7.506], [10.067, 7.044, 11.707], [1.41, 1.772, 5.608], [4.029, 3.177, 9.715], [2.364, 9.515, 6.133], [7.235, 5.285, 6.262], [4.091, 8.609, 12.791], [2.504, 3.025, 10.169], [0.877, 7.87, 9.752], [0.798, 3.627, 13.699], [5.67, 5.127, 11.38], [4.112, 3.984, 8.324], [5.928, 7.349, 8.272], [10.37, 1.303, 5.924], [6.632, 5.338, 10.089], [0.873, 2.919, 12.203], [1.483, 3.366, 7.616], [8.324, 9.109, 11.399], [3.821, 10.296, 10.856], [8.61, 8.818, 16.565], [4.707, 3.918, 10.951], [8.346, 4.826, 5.145], [10.03, 2.962, 14.509], [3.348, 5.389, 22.044], [10.347, 0.138, 22.041], [7.037, 6.691, 14.844], [6.846, 7.916, 21.854], [9.801, 7.893, 14.323], [3.342, 1.519, 18.339], [3.322, 8.222, 19.794], [3.367, 6.785, 18.37], [9.344, 5.971, 15.956], [7.23, 9.86, 14.018], [10.348, 3.915, 23.43], [1.532, 1.533, 20.121], [8.596, 2.621, 23.801], [10.467, 4.154, 17.954], [1.597, 1.252, 22.324], [5.062, 9.267, 19.893], [5.096, 7.874, 23.809], [3.348, 3.914, 23.427], [1.644, 6.585, 16.576], [5.099, 1.251, 22.324], [1.526, 6.745, 20.131], [1.599, 9.311, 19.949], [7.32, 4.016, 16.843], [3.346, 2.663, 21.84], [6.652, 2.272, 16.062], [8.439, 4.014, 19.463], [1.601, 5.062, 23.861], [3.347, 0.136, 22.038], [8.597, 6.507, 22.341], [1.596, 2.621, 23.794], [8.608, 9.296, 19.671], [1.495, 5.519, 18.382], [8.598, 10.318, 23.858], [10.348, 5.391, 22.048], [5.081, 0.231, 18.402], [10.346, 9.171, 23.436], [3.309, 2.945, 19.727], [5.153, 6.726, 20.146], [5.097, 2.62, 23.796], [10.34, 2.666, 21.843], [8.651, 5.235, 17.724], [5.098, 5.06, 23.859], [10.304, 8.088, 19.758], [10.338, 7.918, 21.855], [8.595, 7.875, 23.816], [6.952, 6.475, 18.253], [6.846, 2.664, 21.841], [4.934, 1.234, 16.468], [8.597, 1.254, 22.326], [6.935, 2.701, 19.781], [5.1, 6.503, 22.337], [6.849, 3.913, 23.429], [5.207, 3.93, 19.429], [4.766, 6.208, 16.437], [1.607, 4.038, 19.893], [6.912, 8.587, 15.448], [3.347, 9.17, 23.433], [6.849, 5.39, 22.046], [1.598, 10.316, 23.855], [10.271, 2.847, 19.633], [5.096, 10.316, 23.856], [1.595, 7.875, 23.808], [8.599, 5.062, 23.862], [6.912, 8.011, 19.696], [5.081, 5.638, 18.35], [6.848, 9.169, 23.435], [8.618, 1.58, 20.238], [1.598, 6.504, 22.338], [6.848, 0.136, 22.041], [3.345, 7.914, 21.852], [8.593, 6.881, 20.289], [5.0, 3.572, 15.498], [6.999, 1.99, 14.156], [0.158, 9.32, 17.816], [1.578, 0.271, 18.428], [8.447, 1.102, 16.232], [5.237, 0.562, 12.876], [6.616, 9.374, 17.918], [6.853, 1.44, 18.189], [3.3, 9.38, 17.9], [1.737, 1.215, 16.477], [3.289, 2.62, 16.249], [10.364, 1.476, 15.679], [2.714, 0.184, 13.39], [8.548, 10.365, 17.923], [2.087, 3.289, 14.689], [3.402, 7.811, 16.283], [5.473, 5.358, 14.636], [10.194, 6.74, 18.244], [1.851, 8.684, 15.044], [10.467, 7.759, 16.205], [4.975, 8.81, 15.686], [9.115, 6.195, 13.82], [5.118, 1.471, 20.166], [0.322, 5.152, 13.534]]}, "structure_after_r2SCAN": {"cell_angstrom": [10.5, 10.5, 29.0], "elements": "O Si Si Si O O O Si O O O Si Si O Si O Si Si Si O Si O O Si O O O Si Si O O O O O Si O O Si O O Si O O O O Si O O Si O O O O Si O Si O O O Si Si O O Si O O O O O O O O O O O O O O O Hf O O O Hf O O O Hf O O Hf O Hf O O O O Hf O O O Hf O O Hf O O Hf Hf Hf O O O Hf O Hf O O O O O Hf Hf Hf Hf O O O Hf Hf O O Hf O O O Hf Hf Hf O Hf O O O O O O Zr O O O O O O Zr Zr O Zr O Zr Zr O O Zr O Zr O O", "tags": "001111000001101110010001101001100011101001111100110101001111100011011110122121111112121212212111211222211221211221212212121221111222122211212221111111111111111111111111", "positions_angstrom": [[3.377, 3.662, 5.816], [4.443, 4.417, 6.799], [7.078, 6.438, 8.969], [1.352, 9.756, 13.643], [7.706, 6.689, 12.213], [2.25, 6.886, 11.747], [4.053, 10.207, 8.264], [3.452, 9.07, 7.261], [10.32, 10.194, 5.629], [0.429, 7.787, 6.912], [9.6, 4.135, 7.127], [3.904, 10.26, 12.4], [4.799, 0.222, 9.594], [0.727, 4.237, 5.172], [6.76, 0.773, 13.071], [6.318, 10.146, 9.792], [0.955, 7.743, 11.307], [1.226, 7.245, 8.261], [0.24, 4.218, 8.246], [4.806, 6.54, 11.453], [5.361, 7.169, 6.744], [0.87, 9.965, 8.084], [9.397, 2.346, 5.138], [8.532, 7.57, 11.182], [0.654, 1.21, 10.039], [4.699, 8.564, 6.357], [10.172, 1.378, 17.909], [9.644, 3.925, 5.54], [10.428, 0.563, 8.759], [1.019, 9.091, 12.193], [8.945, 0.134, 9.36], [4.219, 6.012, 6.677], [7.773, 5.666, 7.771], [6.551, 6.678, 5.752], [0.997, 2.702, 10.568], [4.893, 1.822, 9.494], [10.461, 3.687, 9.745], [0.819, 9.331, 6.584], [3.058, 4.096, 17.576], [2.749, 7.837, 8.099], [1.814, 3.294, 6.018], [8.244, 7.321, 9.62], [3.795, 6.461, 13.918], [0.107, 0.123, 14.184], [6.161, 4.714, 12.785], [3.693, 7.147, 12.429], [6.019, 4.172, 6.407], [0.948, 5.666, 8.357], [7.797, 10.385, 10.477], [7.559, 0.987, 11.66], [9.992, 1.498, 7.506], [10.026, 7.03, 11.628], [1.41, 1.772, 5.608], [4.029, 3.164, 9.697], [2.364, 9.515, 6.133], [7.235, 5.285, 6.262], [4.061, 8.683, 12.717], [2.509, 2.934, 10.123], [0.832, 7.898, 9.709], [0.775, 3.688, 13.595], [5.638, 5.149, 11.323], [4.112, 3.984, 8.324], [5.928, 7.349, 8.272], [10.37, 1.303, 5.924], [6.6, 5.343, 10.046], [0.869, 2.913, 12.156], [1.483, 3.366, 7.616], [8.319, 9.138, 11.365], [3.764, 10.345, 10.793], [8.546, 8.782, 16.398], [4.625, 3.97, 10.939], [8.346, 4.826, 5.145], [9.997, 3.049, 14.418], [3.258, 5.381, 21.778], [10.256, 0.13, 21.775], [6.95, 6.711, 14.721], [6.756, 7.909, 21.588], [9.701, 7.883, 14.147], [3.28, 1.527, 18.077], [3.224, 8.216, 19.527], [3.28, 6.781, 18.112], [9.253, 5.951, 15.772], [7.115, 9.915, 13.91], [10.257, 3.907, 23.164], [1.463, 1.524, 19.864], [8.505, 2.614, 23.535], [10.37, 4.165, 17.733], [1.507, 1.244, 22.057], [4.99, 9.234, 19.622], [5.006, 7.866, 23.543], [3.258, 3.906, 23.16], [1.545, 6.549, 16.334], [5.008, 1.243, 22.058], [1.444, 6.742, 19.876], [1.506, 9.31, 19.731], [7.22, 4.029, 16.68], [3.255, 2.655, 21.574], [6.578, 2.272, 15.888], [8.36, 3.993, 19.249], [1.511, 5.054, 23.594], [3.257, 0.128, 21.772], [8.507, 6.499, 22.075], [1.506, 2.613, 23.528], [8.508, 9.274, 19.457], [1.408, 5.508, 18.138], [8.507, 10.31, 23.591], [10.258, 5.383, 21.782], [4.984, 0.196, 18.134], [10.256, 9.163, 23.17], [3.22, 2.934, 19.476], [5.049, 6.707, 19.911], [5.007, 2.612, 23.53], [10.249, 2.659, 21.576], [8.552, 5.269, 17.553], [5.007, 5.053, 23.593], [10.225, 8.101, 19.511], [10.248, 7.91, 21.589], [8.504, 7.867, 23.55], [6.838, 6.489, 18.016], [6.756, 2.657, 21.575], [4.872, 1.184, 16.205], [8.506, 1.246, 22.06], [6.846, 2.684, 19.524], [5.009, 6.495, 22.071], [6.758, 3.906, 23.163], [5.13, 3.903, 19.217], [4.696, 6.153, 16.262], [1.516, 4.029, 19.662], [6.828, 8.608, 15.32], [3.257, 9.162, 23.167], [6.759, 5.382, 21.78], [1.508, 10.309, 23.588], [10.188, 2.849, 19.38], [5.006, 10.308, 23.589], [1.504, 7.867, 23.542], [8.509, 5.055, 23.595], [6.824, 8.011, 19.439], [4.987, 5.609, 18.156], [6.757, 9.161, 23.169], [8.531, 1.544, 19.964], [1.507, 6.496, 22.072], [6.758, 0.128, 21.775], [3.255, 7.906, 21.586], [8.507, 6.84, 20.009], [4.946, 3.559, 15.347], [6.984, 2.07, 13.991], [0.064, 9.334, 17.622], [1.52, 0.255, 18.184], [8.358, 1.072, 16.034], [5.159, 0.666, 12.792], [6.553, 9.373, 17.65], [6.754, 1.423, 17.95], [3.187, 9.395, 17.692], [1.658, 1.198, 16.245], [3.237, 2.587, 16.044], [10.266, 1.504, 15.52], [2.628, 0.234, 13.294], [8.487, 10.371, 17.723], [2.081, 3.363, 14.545], [3.322, 7.71, 15.988], [5.433, 5.353, 14.518], [10.124, 6.75, 18.008], [1.739, 8.706, 14.876], [10.386, 7.766, 16.002], [4.889, 8.788, 15.585], [9.043, 6.159, 13.681], [5.032, 1.436, 19.911], [0.312, 5.203, 13.391]]}, "run_times": ["melt and quench of 2 cells with the learned potential PET-MAD, 64 runs (168 atoms): 2,068 to 5,684 s each on 4 vCPUs (AMD EPYC, Intel Xeon).", "r²SCAN relaxation, 127 runs (168 atoms): 86 to 1,013 s each on 16 vCPUs (AMD EPYC, Intel Xeon).", "HSE06 single point, 4 runs (168 atoms): 453 to 601 s each on 16 vCPUs (AMD EPYC)."]}